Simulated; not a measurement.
{"material": "amorphous Co₇₈Nb₁₅B₇", "nominal_atomic_percent": {"B": 7.0, "Co": 78.0, "Nb": 15.0}, "how_its_cells_were_made": "The learned potential PET-OMat-S 1.0 cooled 4 melts of about 100 atoms (starting temperature 3100 to 3500 K) at 85 to 97 K/ps, with its pressure corrected to DFT's, to 45% of their starting temperature, and then to 300 K in a few ps. VASP, in r²SCAN at one k-point, with collinear spin from a ferromagnetic start, then relaxed each glass's atoms and volume at 0 K. So fast a quench leaves more disorder than a real glass has, and the composition may really crystallise or unmix.", "cell": "Number 3 of 4. One cell's values scatter about the glass's.", "atoms_in_the_cell": {"B": 7, "Co": 78, "Nb": 15}, "structure": {"method": "A learned potential's quench, relaxed in r²SCAN by VASP.", "cubic_cell_side_angstrom": 10.483, "positions_angstrom": {"B": [[3.43, 5.22, 2.04], [9.96, 2.77, 6.42], [9.1, 9.79, 6.2], [3.05, 2.81, 8.59], [2.34, 9.62, 10.09], [8.65, 2.88, 5.13], [3.2, 6.04, 9.53]], "Co": [[4.98, 5.21, 8.5], [3.28, 1.05, 7.23], [5.24, 7.92, 8.47], [5.55, 7.83, 5.79], [9.59, 1.09, 5.19], [4.85, 3.83, 1.86], [7.5, 2.1, 9.32], [6.37, 0.25, 8.45], [6.7, 6.14, 7.14], [2.54, 4.72, 8.22], [3.14, 7.34, 2.25], [8.98, 6.58, 8.04], [3.67, 4.13, 10.26], [1.56, 2.82, 7.06], [0.26, 0.51, 3.14], [8.75, 6.79, 3.07], [6.98, 6.69, 9.44], [2.12, 1.05, 9.27], [7.14, 10.03, 5.89], [3.73, 1.77, 5.0], [10.09, 7.16, 0.92], [4.74, 5.42, 5.86], [1.98, 5.91, 0.75], [4.97, 1.65, 2.83], [0.32, 2.28, 1.65], [1.6, 0.94, 5.07], [4.85, 9.67, 7.0], [8.46, 4.5, 6.32], [2.27, 3.58, 1.82], [9.86, 9.48, 1.34], [8.93, 3.31, 0.29], [6.76, 5.64, 2.45], [0.28, 9.41, 5.17], [9.93, 1.24, 10.11], [4.37, 8.62, 3.8], [5.62, 1.45, 6.51], [1.03, 7.3, 6.27], [8.49, 4.59, 3.93], [1.53, 8.49, 1.08], [4.74, 5.95, 3.49], [3.02, 7.06, 4.74], [6.03, 9.0, 10.37], [7.29, 1.3, 4.15], [5.27, 0.04, 4.51], [6.74, 8.14, 3.78], [10.47, 5.59, 4.71], [3.63, 1.93, 0.48], [8.83, 8.26, 9.69], [1.47, 0.43, 0.99], [9.62, 2.88, 8.38], [2.39, 9.25, 8.12], [7.4, 8.57, 7.69], [3.54, 7.98, 10.18], [2.56, 1.57, 2.87], [8.59, 0.97, 1.71], [4.25, 10.31, 9.35], [10.14, 8.66, 7.55], [7.89, 1.93, 6.8], [4.98, 2.27, 8.85], [7.72, 8.0, 1.33], [6.27, 3.97, 10.24], [2.13, 9.64, 3.25], [8.03, 4.58, 8.77], [5.88, 1.18, 0.4], [8.16, 5.66, 0.64], [2.3, 4.95, 5.75], [5.46, 8.06, 1.89], [0.33, 9.68, 9.61], [6.54, 10.3, 2.24], [3.68, 3.8, 3.99], [4.01, 3.41, 6.72], [7.93, 10.29, 10.39], [8.71, 0.09, 8.19], [9.22, 2.56, 3.23], [6.85, 6.02, 4.77], [1.98, 5.43, 3.35], [6.33, 3.66, 7.42], [10.15, 5.23, 9.82]], "Nb": [[8.69, 9.6, 3.69], [0.65, 7.58, 3.46], [3.91, 10.0, 1.52], [0.88, 3.21, 4.47], [0.26, 4.99, 7.24], [2.77, 9.41, 5.69], [3.29, 6.91, 7.28], [8.82, 7.36, 5.66], [0.48, 0.59, 7.31], [6.2, 3.49, 4.8], [1.08, 7.2, 9.18], [10.32, 4.83, 2.02], [5.02, 6.13, 0.55], [7.12, 3.03, 2.04], [1.16, 3.36, 9.95]]}}, "density": {"method": "The volume that VASP's r²SCAN gave after the learned potential's quench.", "known_error": "Against 31 measured amorphous metals it was 3% high on average, and its root-mean-square error in a change was 9%.", "g_per_cm3": 8.74}}